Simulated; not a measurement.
{"material": "amorphous Be₀.₇Y₀.₃O₁.₁₅ on monolayer MoS₂", "family": "amorphous insulators on monolayer channels", "design": {"channel": "MoS2", "host": "Be", "guest": "Y", "share": 0.3, "nitrogen": 0}, "what": "one periodic stack of amorphous Be₀.₇Y₀.₃O₁.₁₅ and monolayer MoS₂, with two interfaces", "formula": "Be46Mo12Y20H8O80S24", "method": "A stack is periodic, with one perfect trigonal prismatic sheet of 12 formula units between the two faces of a film of the insulator. The film was melted and quenched alone by the learned potential PET-MAD, with every mass set to 25 u, and four hydrogens on each face, which extra anions balance (two H₂O in an oxide). Restraints kept it within 21 Å, the anions apart, and each hydrogen on an anion near its face. That potential, with D3's dispersion, laid the sheet on the film and set the stack's height. Then r²SCAN+rVV10 relaxed its atoms for up to about eight steps at Γ, and r²SCAN at one other k-point lined up the sheet and the film's middle by the potentials at their atoms. The insulator's edges are medians over 6 cells of the glass alone, which PET-MAD quenched and r²SCAN relaxed. They are from PBE0 with 1/ε∞ of exact exchange, in one snapshot of PET-MAD's zero-point and 300 K vibrations. The sheet is cut from the 2H crystal, as r²SCAN+rVV10 relaxes that. Its edges are the free sheet's in HSE06, each moved as spin–orbit coupling moves r²SCAN's. The code is our DFT code, but for the crystal, the spin–orbit shifts and the glass's ε∞, which are VASP's.", "check_against_measurements": {"summary": "This method failed its check, against 20 barriers for holes by photoemission on MoS₂ and WS₂ of one or more layers. A change of insulator was 1.31 eV off (root mean square), where 0.5 was allowed and predicting no change gives 1.28. The values were 1.0 eV off, and the worst, one each of TiO₂ and ZnO, 2.5 eV. Three changes of channel on silica were 0.95 eV off, against 0.57. Six conduction edges by internal photoemission were from 0.4 eV too low to 1.4 eV too high. These figures are from before hydrogen was tethered to the anions in the melt. The channel's gap, which the barrier for electrons subtracts, is unchecked, as are the density, the permittivity and the bonds.", "properties": {}}, "caveats": ["The barriers rest on the dipoles of the film's faces, which the potential and the assumed amount of hydrogen set, and the standard errors leave that out. The potential feels no long-range field, and nothing keeps a film unpolarised. So a stack's barriers are for the film's middle, between faces whose own can differ by 2 eV. An insulator that is grown on a sheet may meet it quite differently, and its screening of the sheet's gap isn't included.", "A stack has a gap if r²SCAN gives it over 0.3 eV at its one k-point. The others are averaged in, and the mean is unsound if they are the majority.", "By our own rule, a cell is partly crystallised if its cations' strongest Bragg peak is over half a perfect crystal's. Glassy ones have 0.15 to 0.4 of it, and some lie between.", "The hybrid's gaps of these glasses can miss those of real films by about 2 eV either way. Silica's is 9.9 eV against a measured 8.9 (Afanas'ev and Stesmans, 2000).", "The quick quench leaves defects in some films, such as molecules of water, or silicon with under four anions."], "this_stack": {"electron_barrier_ev": 4.305, "hole_barrier_ev": 0.551, "r2scan_gap_at_one_k_point_ev": 0.888}, "mean_of_all_stacks": {"electron_barrier_ev": 3.649, "hole_barrier_ev": 1.206, "percent_with_a_gap": 100.0}, "partly_crystallised": false, "strongest_bragg_peak_of_the_cations": 0.101, "closest_pair_across_without_hydrogen": {"atoms": "S–O", "angstrom": 3.02}, "hydrogens_on_no_anion": 0, "oxygens_with_two_or_more_hydrogens": 0, "quench_ps": 15.3, "structure_from_learned_potential": {"lattice_angstrom": [[11.0, 0.0, 0.0], [-5.5, 9.526, 0.0], [0.0, 0.0, 25.292]], "sites_fractional": [["Mo", 0.1768, 0.6709, 0.0552], ["S", 0.8406, 0.3366, 0.9931], ["S", 0.8395, 0.3375, 0.115], ["Mo", 0.3418, 0.0039, 0.0555], ["S", 0.0106, 0.6713, 0.9938], ["S", 0.0078, 0.6688, 0.1156], ["Mo", 0.1747, 0.1701, 0.0554], ["S", 0.8411, 0.8358, 0.9932], ["S", 0.8418, 0.8379, 0.1163], ["Mo", 0.3413, 0.5036, 0.0561], ["S", 0.009, 0.1702, 0.9933], ["S", 0.0066, 0.1689, 0.1158], ["Mo", 0.5079, 0.8372, 0.0556], ["S", 0.1765, 0.5043, 0.9938], ["S", 0.1745, 0.5039, 0.1165], ["Mo", 0.5073, 0.3365, 0.0563], ["S", 0.1761, 0.0045, 0.9937], ["S", 0.1754, 0.0046, 0.1167], ["Mo", 0.6738, 0.6696, 0.0554], ["S", 0.3418, 0.3374, 0.9949], ["S", 0.3403, 0.3362, 0.1178], ["Mo", 0.8412, 0.0037, 0.0544], ["S", 0.507, 0.6699, 0.9944], ["S", 0.5084, 0.6711, 0.1174], ["Mo", 0.6732, 0.1697, 0.0547], ["S", 0.3425, 0.8377, 0.9939], ["S", 0.3416, 0.8373, 0.117], ["Mo", 0.84, 0.5036, 0.0543], ["S", 0.5069, 0.1709, 0.9942], ["S", 0.5085, 0.1701, 0.1173], ["Mo", 0.0091, 0.8376, 0.0549], ["S", 0.6712, 0.5022, 0.9942], ["S", 0.6758, 0.5046, 0.1171], ["Mo", 0.0084, 0.3369, 0.0547], ["S", 0.6736, 0.003, 0.9936], ["S", 0.6758, 0.0049, 0.1163], ["O", 0.3612, 0.3822, 0.3333], ["Be", 0.2018, 0.1122, 0.8314], ["O", 0.091, 0.1808, 0.6889], ["O", 0.2658, 0.049, 0.288], ["O", 0.0223, 0.6216, 0.4742], ["Y", 0.8454, 0.7058, 0.3659], ["O", 0.9227, 0.8924, 0.7187], ["Be", 0.5716, 0.1412, 0.7965], ["Be", 0.4971, 0.8544, 0.6827], ["Y", 0.9213, 0.17, 0.3921], ["O", 0.5788, 0.338, 0.4099], ["O", 0.7948, 0.3469, 0.2625], ["O", 0.3078, 0.1424, 0.435], ["O", 0.2178, 0.1616, 0.7725], ["O", 0.4791, 0.7831, 0.7433], ["O", 0.0259, 0.3327, 0.4549], ["O", 0.3429, 0.0453, 0.691], ["O", 0.0402, 0.8532, 0.5627], ["Be", 0.0656, 0.3013, 0.2612], ["Be", 0.416, 0.6184, 0.7323], ["Be", 0.3328, 0.9441, 0.6454], ["O", 0.5205, 0.6913, 0.5797], ["Be", 0.9727, 0.5474, 0.42], ["Be", 0.2583, 0.3362, 0.3785], ["O", 0.9351, 0.163, 0.6067], ["O", 0.218, 0.4689, 0.2578], ["O", 0.647, 0.5838, 0.6434], ["Be", 0.1895, 0.8445, 0.5548], ["Be", 0.5434, 0.6372, 0.6314], ["O", 0.8494, 0.4537, 0.7083], ["Be", 0.413, 0.5729, 0.5347], ["O", 0.097, 0.102, 0.4919], ["Be", 0.9883, 0.685, 0.2674], ["O", 0.9904, 0.3339, 0.2109], ["Be", 0.6122, 0.1009, 0.3855], ["O", 0.863, 0.2151, 0.6952], ["Be", 0.0393, 0.5702, 0.528], ["O", 0.6435, 0.9618, 0.6662], ["Be", 0.6628, 0.6369, 0.7997], ["O", 0.8701, 0.5869, 0.6139], ["Be", 0.1295, 0.7784, 0.4546], ["O", 0.8381, 0.5693, 0.8907], ["Be", 0.2031, 0.6703, 0.3682], ["Y", 0.8785, 0.3847, 0.6286], ["O", 0.1016, 0.5311, 0.7896], ["O", 0.6473, 0.6718, 0.3144], ["O", 0.5089, 0.2167, 0.7681], ["O", 0.9581, 0.2592, 0.3091], ["Y", 0.3545, 0.2664, 0.2672], ["O", 0.037, 0.8399, 0.4248], ["Y", 0.4273, 0.8635, 0.4667], ["Y", 0.4387, 0.611, 0.3418], ["Be", 0.1113, 0.6705, 0.781], ["O", 0.1141, 0.958, 0.8368], ["O", 0.0688, 0.2913, 0.7808], ["O", 0.1318, 0.1904, 0.3868], ["Be", 0.5826, 0.194, 0.554], ["Be", 0.727, 0.4365, 0.2639], ["O", 0.2925, 0.4456, 0.5682], ["Y", 0.2292, 0.9618, 0.3726], ["O", 0.4921, 0.7177, 0.4174], ["Be", 0.4562, 0.1944, 0.4122], ["O", 0.6532, 0.0295, 0.429], ["O", 0.0502, 0.5812, 0.2551], ["O", 0.312, 0.2377, 0.8638], ["Be", 0.7476, 0.9765, 0.4611], ["O", 0.3084, 0.9667, 0.5886], ["Be", 0.6686, 0.5801, 0.2763], ["O", 0.245, 0.8094, 0.7728], ["O", 0.1875, 0.1651, 0.5907], ["O", 0.0583, 0.8073, 0.6628], ["Y", 0.9001, 0.3457, 0.7665], ["O", 0.3625, 0.8169, 0.6549], ["Be", 0.6072, 0.7066, 0.4556], ["O", 0.5236, 0.9835, 0.7947], ["O", 0.3361, 0.5, 0.7715], ["Y", 0.2947, 0.1053, 0.5302], ["Y", 0.1507, 0.9321, 0.7424], ["O", 0.1214, 0.6792, 0.5744], ["O", 0.8028, 0.8848, 0.5849], ["Be", 0.8259, 0.894, 0.7609], ["Y", 0.2694, 0.6213, 0.6078], ["Be", 0.7461, 0.5999, 0.5956], ["Y", 0.6339, 0.465, 0.4822], ["O", 0.9725, 0.4124, 0.542], ["O", 0.4854, 0.547, 0.4847], ["Be", 0.1139, 0.2041, 0.749], ["Be", 0.6072, 0.9184, 0.7725], ["O", 0.8373, 0.5153, 0.3929], ["Be", 0.7623, 0.058, 0.7033], ["Be", 0.9441, 0.4304, 0.2392], ["Y", 0.9096, 0.8548, 0.4907], ["O", 0.0581, 0.8018, 0.3169], ["Y", 0.9997, 0.9786, 0.6283], ["Be", 0.1839, 0.5883, 0.2767], ["O", 0.0531, 0.8225, 0.2247], ["Be", 0.7299, 0.3531, 0.4034], ["O", 0.4466, 0.3363, 0.6951], ["Be", 0.139, 0.9111, 0.272], ["O", 0.8246, 0.1342, 0.503], ["O", 0.2875, 0.6816, 0.3185], ["Y", 0.0775, 0.2637, 0.5391], ["Be", 0.3812, 0.5838, 0.4536], ["Be", 0.3936, 0.8539, 0.7719], ["O", 0.8581, 0.9702, 0.4247], ["O", 0.8208, 0.5985, 0.2757], ["Be", 0.1802, 0.4487, 0.7843], ["O", 0.7599, 0.9897, 0.7584], ["Be", 0.828, 0.2797, 0.3102], ["O", 0.3319, 0.6472, 0.5032], ["O", 0.425, 0.5802, 0.6732], ["O", 0.5585, 0.0622, 0.5183], ["O", 0.4611, 0.0675, 0.3868], ["O", 0.9842, 0.6982, 0.7781], ["O", 0.73, 0.6475, 0.5416], ["Be", 0.1328, 0.4533, 0.4221], ["Be", 0.4395, 0.1916, 0.7126], ["O", 0.7759, 0.7879, 0.8085], ["O", 0.0811, 0.5287, 0.3867], ["O", 0.2413, 0.8823, 0.496], ["O", 0.1351, 0.2091, 0.2431], ["O", 0.7189, 0.2324, 0.8245], ["O", 0.2773, 0.4672, 0.4112], ["Y", 0.9344, 0.7649, 0.8514], ["Y", 0.4338, 0.3641, 0.7915], ["Y", 0.2785, 0.3362, 0.6454], ["O", 0.5133, 0.2797, 0.5363], ["Be", 0.688, 0.1414, 0.4789], ["O", 0.7282, 0.6794, 0.4373], ["Be", 0.8952, 0.3168, 0.4908], ["Be", 0.5571, 0.4954, 0.6929], ["O", 0.7418, 0.2325, 0.3617], ["Be", 0.6769, 0.7618, 0.5526], ["O", 0.7611, 0.3076, 0.4637], ["O", 0.667, 0.8403, 0.4977], ["O", 0.1069, 0.4144, 0.6478], ["O", 0.6883, 0.2201, 0.5976], ["O", 0.6218, 0.5682, 0.7454], ["O", 0.2454, 0.7884, 0.4075], ["Be", 0.0183, 0.7297, 0.6059], ["O", 0.5806, 0.4222, 0.2561], ["Be", 0.1666, 0.1405, 0.4382], ["Y", 0.7108, 0.0298, 0.5813], ["O", 0.5966, 0.5276, 0.845], ["Y", 0.8565, 0.6505, 0.7026], ["Be", 0.9998, 0.242, 0.6624], ["H", 0.0733, 0.1208, 0.2266], ["H", 0.0828, 0.8214, 0.1893], ["H", 0.2256, 0.4711, 0.2197], ["H", 0.9102, 0.2511, 0.1974], ["H", 0.327, 0.2404, 0.9012], ["H", 0.8342, 0.4908, 0.9085], ["H", 0.7345, 0.1766, 0.8499], ["H", 0.6634, 0.5251, 0.8701]]}, "structure_after_r2scan": {"lattice_angstrom": [[11.0, 0.0, 0.0], [-5.5, 9.526, 0.0], [0.0, 0.0, 25.292]], "sites_fractional": [["Mo", 0.1768, 0.7016, 0.041], ["S", 0.8427, 0.3683, 0.9795], ["S", 0.8427, 0.3683, 0.1029], ["Mo", 0.3429, 0.0346, 0.0416], ["S", 0.0093, 0.7017, 0.9794], ["S", 0.0098, 0.701, 0.1025], ["Mo", 0.1763, 0.2014, 0.0414], ["S", 0.8427, 0.8665, 0.9792], ["S", 0.8435, 0.8689, 0.103], ["Mo", 0.343, 0.5354, 0.0418], ["S", 0.0105, 0.202, 0.9791], ["S", 0.0091, 0.2005, 0.1025], ["Mo", 0.5098, 0.8682, 0.0413], ["S", 0.1767, 0.5347, 0.9796], ["S", 0.1756, 0.5348, 0.1032], ["Mo", 0.5096, 0.3684, 0.0421], ["S", 0.1765, 0.0349, 0.9798], ["S", 0.1764, 0.0349, 0.1034], ["Mo", 0.6759, 0.701, 0.0418], ["S", 0.3436, 0.3695, 0.9803], ["S", 0.3424, 0.3681, 0.1037], ["Mo", 0.8433, 0.0348, 0.0406], ["S", 0.5096, 0.7012, 0.9798], ["S", 0.5097, 0.702, 0.1035], ["Mo", 0.6765, 0.2016, 0.0413], ["S", 0.3434, 0.8686, 0.9794], ["S", 0.3428, 0.8676, 0.1031], ["Mo", 0.8421, 0.5345, 0.0412], ["S", 0.5096, 0.202, 0.9799], ["S", 0.5099, 0.2011, 0.1034], ["Mo", 0.0101, 0.8685, 0.0414], ["S", 0.675, 0.5343, 0.9803], ["S", 0.6766, 0.5349, 0.1038], ["Mo", 0.0096, 0.368, 0.0413], ["S", 0.6761, 0.035, 0.9793], ["S", 0.6774, 0.0351, 0.1028], ["O", 0.362, 0.3855, 0.3386], ["Be", 0.201, 0.0963, 0.836], ["O", 0.0924, 0.1741, 0.6931], ["O", 0.262, 0.0462, 0.2922], ["O", 0.0207, 0.614, 0.4775], ["Y", 0.8463, 0.7039, 0.3697], ["O", 0.9244, 0.8849, 0.7233], ["Be", 0.5757, 0.1344, 0.8024], ["Be", 0.4985, 0.8464, 0.6866], ["Y", 0.9191, 0.1674, 0.3944], ["O", 0.5759, 0.3316, 0.4128], ["O", 0.7901, 0.3401, 0.2632], ["O", 0.3037, 0.1373, 0.4371], ["O", 0.2134, 0.1474, 0.7775], ["O", 0.4803, 0.7772, 0.7479], ["O", 0.0251, 0.3277, 0.4592], ["O", 0.3449, 0.036, 0.6953], ["O", 0.042, 0.8487, 0.5661], ["Be", 0.0586, 0.2905, 0.2603], ["Be", 0.4133, 0.6117, 0.7355], ["Be", 0.3345, 0.9375, 0.6485], ["O", 0.5242, 0.6864, 0.5841], ["Be", 0.9688, 0.5385, 0.4233], ["Be", 0.2587, 0.3385, 0.3839], ["O", 0.9335, 0.1573, 0.6112], ["O", 0.2115, 0.4569, 0.2571], ["O", 0.6425, 0.5697, 0.6472], ["Be", 0.191, 0.8403, 0.5578], ["Be", 0.5416, 0.6282, 0.636], ["O", 0.8517, 0.4476, 0.7123], ["Be", 0.4154, 0.5698, 0.5394], ["O", 0.0953, 0.0963, 0.4954], ["Be", 0.9881, 0.6784, 0.2697], ["O", 0.9837, 0.3284, 0.2085], ["Be", 0.6122, 0.0974, 0.3895], ["O", 0.8637, 0.2077, 0.7002], ["Be", 0.039, 0.5653, 0.5319], ["O", 0.6459, 0.9547, 0.671], ["Be", 0.6576, 0.6252, 0.8035], ["O", 0.8709, 0.5808, 0.6178], ["Be", 0.1283, 0.7709, 0.4577], ["O", 0.8231, 0.5298, 0.8806], ["Be", 0.1987, 0.6589, 0.3709], ["Y", 0.8768, 0.3748, 0.6327], ["O", 0.1058, 0.525, 0.7931], ["O", 0.6507, 0.6696, 0.3181], ["O", 0.5135, 0.2089, 0.7726], ["O", 0.9508, 0.2489, 0.3079], ["Y", 0.3501, 0.2653, 0.2743], ["O", 0.0365, 0.8338, 0.4278], ["Y", 0.4275, 0.8612, 0.4696], ["Y", 0.4452, 0.6132, 0.3476], ["Be", 0.1173, 0.6647, 0.7838], ["O", 0.1091, 0.9429, 0.8436], ["O", 0.0702, 0.283, 0.7858], ["O", 0.1308, 0.1932, 0.3904], ["Be", 0.5807, 0.187, 0.5576], ["Be", 0.7238, 0.4316, 0.2652], ["O", 0.2939, 0.4412, 0.5722], ["Y", 0.2276, 0.9535, 0.3764], ["O", 0.4951, 0.7183, 0.4225], ["Be", 0.4531, 0.1879, 0.4161], ["O", 0.6566, 0.0268, 0.4322], ["O", 0.049, 0.5737, 0.2572], ["O", 0.3209, 0.2183, 0.8672], ["Be", 0.751, 0.9742, 0.4648], ["O", 0.3105, 0.9631, 0.5917], ["Be", 0.6694, 0.5761, 0.28], ["O", 0.2498, 0.8053, 0.7784], ["O", 0.1873, 0.1605, 0.5943], ["O", 0.0612, 0.8025, 0.6662], ["Y", 0.9029, 0.3405, 0.7703], ["O", 0.3652, 0.8118, 0.6581], ["Be", 0.6094, 0.7042, 0.4602], ["O", 0.5282, 0.9766, 0.8015], ["O", 0.3373, 0.4912, 0.7746], ["Y", 0.2928, 0.1006, 0.5331], ["Y", 0.1506, 0.9225, 0.7454], ["O", 0.1227, 0.6754, 0.5777], ["O", 0.8057, 0.8795, 0.5887], ["Be", 0.8283, 0.8857, 0.7659], ["Y", 0.2682, 0.614, 0.6118], ["Be", 0.7448, 0.5906, 0.5993], ["Y", 0.6356, 0.4613, 0.4852], ["O", 0.9714, 0.4075, 0.5464], ["O", 0.4874, 0.5452, 0.4887], ["Be", 0.1114, 0.1927, 0.7537], ["Be", 0.6099, 0.9108, 0.7775], ["O", 0.8347, 0.5106, 0.3961], ["Be", 0.7641, 0.0501, 0.7084], ["Be", 0.9407, 0.4236, 0.2407], ["Y", 0.9109, 0.8517, 0.4948], ["O", 0.057, 0.7951, 0.3188], ["Y", 0.002, 0.974, 0.6322], ["Be", 0.1815, 0.5767, 0.279], ["O", 0.0594, 0.82, 0.2257], ["Be", 0.7276, 0.3482, 0.406], ["O", 0.4457, 0.3239, 0.6992], ["Be", 0.1396, 0.9059, 0.2751], ["O", 0.8243, 0.1294, 0.5073], ["O", 0.2843, 0.6678, 0.3214], ["Y", 0.0754, 0.2571, 0.5434], ["Be", 0.3825, 0.5838, 0.4586], ["Be", 0.3979, 0.8486, 0.7777], ["O", 0.8611, 0.9689, 0.4276], ["O", 0.8201, 0.5937, 0.2758], ["Be", 0.1818, 0.4401, 0.788], ["O", 0.7627, 0.9818, 0.7637], ["Be", 0.8222, 0.2714, 0.3111], ["O", 0.3342, 0.6461, 0.5083], ["O", 0.421, 0.5778, 0.6763], ["O", 0.5581, 0.0567, 0.5214], ["O", 0.4593, 0.059, 0.3924], ["O", 0.9896, 0.6914, 0.78], ["O", 0.7311, 0.6409, 0.5455], ["Be", 0.1314, 0.4494, 0.4268], ["Be", 0.4432, 0.1816, 0.7167], ["O", 0.776, 0.7745, 0.8121], ["O", 0.0751, 0.5178, 0.3893], ["O", 0.2407, 0.8784, 0.4983], ["O", 0.1313, 0.2007, 0.2427], ["O", 0.7234, 0.2266, 0.8309], ["O", 0.2782, 0.469, 0.4165], ["Y", 0.9326, 0.7453, 0.8536], ["Y", 0.4301, 0.3518, 0.7946], ["Y", 0.2791, 0.3311, 0.6493], ["O", 0.5133, 0.2746, 0.5389], ["Be", 0.6887, 0.1365, 0.4826], ["O", 0.7285, 0.6756, 0.4406], ["Be", 0.8952, 0.3123, 0.4948], ["Be", 0.5645, 0.4781, 0.6972], ["O", 0.7385, 0.2283, 0.3636], ["Be", 0.6791, 0.7559, 0.5571], ["O", 0.7611, 0.3025, 0.4668], ["O", 0.6724, 0.8377, 0.5019], ["O", 0.1064, 0.4068, 0.6519], ["O", 0.6849, 0.2118, 0.602], ["O", 0.6259, 0.5525, 0.7498], ["O", 0.2425, 0.7781, 0.4102], ["Be", 0.0193, 0.7242, 0.6092], ["O", 0.5766, 0.4182, 0.2594], ["Be", 0.1622, 0.1358, 0.4409], ["Y", 0.7098, 0.0216, 0.585], ["O", 0.5802, 0.5218, 0.8502], ["Y", 0.8587, 0.6442, 0.7059], ["Be", 0.0002, 0.2352, 0.6668], ["H", 0.0697, 0.1019, 0.2373], ["H", 0.0977, 0.8181, 0.1919], ["H", 0.2158, 0.4619, 0.2189], ["H", 0.8991, 0.2454, 0.1976], ["H", 0.3486, 0.2108, 0.9024], ["H", 0.8006, 0.4339, 0.8769], ["H", 0.7408, 0.1648, 0.8527], ["H", 0.6492, 0.5109, 0.8711]]}, "definitions": "The barrier for holes is the channel's valence edge less the insulator's, and that for electrons is the insulator's conduction edge less the channel's. By our own rule, the glass's valence edge passes over one filled level for every 20 anions, which in oxides usually puts it 0.2 to 0.7 eV under the highest, and with nitrogen can put it further. Its conduction edge passes over up to as many empty levels that are spread over fewer than ten atoms.", "run_times": ["r²SCAN and HSE06 on the channel in our DFT code, 2 runs (3 to 12 atoms): 8 to 30 s each on 16 vCPUs (AMD EPYC, Intel Xeon).", "melt, quench and vibrations of the glass with PET-MAD, 6 runs (129 atoms): 2,192 to 3,341 s each on 4 vCPUs (AMD EPYC).", "r²SCAN relaxation of the glass in our DFT code, 6 runs (129 atoms): 73 to 225 s each on 16 vCPUs (AMD EPYC, Intel Xeon).", "levels of the glass in our DFT code, once with HSE06 and twice with dielectric-dependent PBE0, 6 runs (129 atoms): 179 to 435 s each on 16 vCPUs (AMD EPYC, Intel Xeon).", "melt and quench of the film with PET-MAD, 16 runs (154 atoms): 1,978 to 3,199 s each on 4 vCPUs (AMD EPYC).", "relaxation of the sheet on the film with PET-MAD and D3, 16 runs (190 atoms): 588 to 1,323 s each on 4 vCPUs (AMD EPYC).", "r²SCAN+rVV10 relaxation of the stack in our DFT code, 16 runs (190 atoms): 67 to 285 s each on 16 vCPUs (AMD EPYC)."]}